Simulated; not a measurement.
{"formula": "BaCrAsO6", "space_group": "P312", "property": "infrared spectrum", "method": {"name": "r²SCAN+U (U = 1 eV on Cr), from the harmonic vibrations at Γ and the Born charges, with those charges from Berry phases, and with the electronic permittivity in HSE06", "program": "dft", "known_error": "In our tests of r²SCAN on 200 measured infrared and Raman lines of 41 crystals, half of the frequencies were within 1.6% and nine in ten within 7%, soft ones worst, but no intensity was compared with a measurement; none of those tests was on a magnet."}, "notes": ["In our tests HSE06's electronic permittivity was 5% below the measured one in MnO, and 7 to 25% below PBEsol+U's in four oxides.", "By symmetry, the optical modes are 3A1, seen in Raman spectra alone; 5A2, seen in infrared spectra alone; and 8E, seen in both Raman and infrared spectra.", "Only a few kinds of bond are examined in naming a mode's motion, so it may also stretch others.", "The magnetic order has less symmetry than the atoms, and the modes are averaged over its domains, so any splitting that it causes is left out.", "The lines are at their harmonic, transverse frequencies. Stability away from Γ wasn't calculated. Intensities are areas, averaged over directions and for a mole of the formula as it's written. A relative one has the largest as 100, and is null where symmetry forbids the line. Brackets give the direction of the field that is absorbed. Only the main shares of the kinetic energy are given.", "The remaining notes are on the crystal's structure and ground state.", "In our tests on oxides, the gap in r²SCAN with a U missed measured ones by 0.5 eV on average, and was about as often too wide as too narrow.", "r²SCAN+U can choose the wrong magnetic order, or give one to a crystal that really has none."], "caution": "Some of these results are doubtful; see the notes after them.", "values": {"infrared_active_lines": 13, "strongest_line_cm-1": 441, "its_intensity_km_per_mol": 2567, "total_intensity_km_per_mol": 7938, "highest_polar_longitudinal_frequency_cm-1": 748, "lines": [{"frequency_cm-1": 94, "symmetry": "E (⊥ c)", "relative_intensity": 6, "raman_active": true, "kinetic_energy": "Ba 62%, O 17%"}, {"frequency_cm-1": 117, "symmetry": "A2 (∥ c)", "relative_intensity": 6, "raman_active": false, "kinetic_energy": "Ba 55%, O 30%"}, {"frequency_cm-1": 184, "symmetry": "A2 (∥ c)", "relative_intensity": 0, "raman_active": false, "kinetic_energy": "As 49%, Cr 41%"}, {"frequency_cm-1": 207, "symmetry": "E (⊥ c)", "relative_intensity": 0, "raman_active": true, "kinetic_energy": "O 100%"}, {"frequency_cm-1": 261, "symmetry": "A1", "relative_intensity": null, "raman_active": true, "kinetic_energy": "O 100%"}, {"frequency_cm-1": 263, "symmetry": "A2 (∥ c)", "relative_intensity": 3, "raman_active": false, "kinetic_energy": "O 80%"}, {"frequency_cm-1": 344, "symmetry": "E (⊥ c)", "relative_intensity": 85, "raman_active": true, "kinetic_energy": "O 67%, As 32%"}, {"frequency_cm-1": 381, "symmetry": "E (⊥ c)", "relative_intensity": 10, "raman_active": true, "kinetic_energy": "Cr 47%, O 36%, As 17%"}, {"frequency_cm-1": 441, "symmetry": "E (⊥ c)", "relative_intensity": 100, "raman_active": true, "kinetic_energy": "O 88%", "motion": "stretches Cr–O"}, {"frequency_cm-1": 514, "symmetry": "E (⊥ c)", "relative_intensity": 8, "raman_active": true, "kinetic_energy": "O 93%", "motion": "stretches As–O"}, {"frequency_cm-1": 550, "symmetry": "E (⊥ c)", "relative_intensity": 57, "raman_active": true, "kinetic_energy": "O 77%, Cr 22%", "motion": "stretches Cr–O"}, {"frequency_cm-1": 605, "symmetry": "A2 (∥ c)", "relative_intensity": 7, "raman_active": false, "kinetic_energy": "O 85%", "motion": "stretches As–O"}, {"frequency_cm-1": 674, "symmetry": "A2 (∥ c)", "relative_intensity": 28, "raman_active": false, "kinetic_energy": "O 68%, Cr 25%", "motion": "stretches Cr–O"}, {"frequency_cm-1": 702, "symmetry": "A1", "relative_intensity": null, "raman_active": true, "kinetic_energy": "O 100%", "motion": "stretches As–O"}, {"frequency_cm-1": 709, "symmetry": "E (⊥ c)", "relative_intensity": 0, "raman_active": true, "kinetic_energy": "O 95%", "motion": "stretches As–O"}, {"frequency_cm-1": 725, "symmetry": "A1", "relative_intensity": null, "raman_active": true, "kinetic_energy": "O 100%"}]}, "structure": {"cell": {"a": 4.968, "c": 5.719}, "sites": [["Ba", "1a", 0, 0, 0], ["Cr", "1d", "1/3", "2/3", 0.5], ["As", "1f", "2/3", "1/3", 0.5], ["O", "6l", 0.407, 0.0038, 0.6858]], "relaxed_in": "r²SCAN+U (U = 1 eV on Cr)", "starting_structure": "a calculated one from the Alexandria database"}, "ground_state": {"method": "r²SCAN+U", "program": "dft", "energy_above_hull_meV_per_atom": 120, "magnetic_order": "antiferromagnetic"}, "notes_on_the_results": {"notes": ["The second strongest line, at 344 cm⁻¹, is 85% as strong as the strongest, so a small error could make them change places.", "The Born charges, as means over directions and each element's atoms, are 3.00 for Ba, 4.48 for Cr, 4.54 for As and −2.00 for O. A line's dipole needn't follow from the mean Born charges, since their principal values run from 2.56 to 3.87 for Ba, from 2.97 to 5.24 for Cr, from 1.43 to 6.10 for As and from −3.39 to −0.98 for O."]}, "run_times": {"this_property": ["r²SCAN+U finite-difference Γ-point phonons with their ground state (18 atoms, 96 k-points, spin-polarised): 18 min on 16 vCPUs (Intel Xeon).", "r²SCAN+U single point with Berry-phase polarisation, 28 runs (18 atoms, 8×8×8 k-mesh, spin-polarised): 55 s to 4.0 min each on 16 vCPUs, summing to 76 min.", "HSE06 single point (18 atoms, 36 k-points, spin-polarised): 9.4 min on 16 vCPUs (Intel Xeon).", "HSE06 DFPT permittivity and Born charges with their ground state (18 atoms, 36 k-points, further k-points of its own for the field's response, spin-polarised): 6.0 min on 32 vCPUs (Intel Xeon).", "Together these used 31 vCPU-hours."]}}